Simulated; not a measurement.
{"step": "Al(iPr-amd)(CH3)2* → Al(CH3)2* + iPr-amd*", "abbreviations": {"iPr-amd": "N,N'-diisopropylacetamidinate, C8H17N2"}, "face": "Ni₂Al₃(10-11)", "about": "Part of a network of reactions for the thermal atomic layer deposition of Ni2Al3 on itself. The slab was cut from the crystal at rev-vdW-DF2's lattice (a = 4.023, c = 4.895 Å), and is 8.5 Å thick, with its lowest 56% of atoms held and Al outermost. In rev-vdW-DF2 it had the lowest surface energy of 27 endings of 9 low-index faces that aren't polar, each in its smallest cell, at chemical potentials midway between those of the film's equilibria with its two neighbouring solids. In rev-vdW-DF2's tests of this slab with Cl, CO and an adatom, a finer k-mesh than the energies' moved an energy of adsorption by up to 0.01 eV (0.9%), a wider cell (where the site was the same) by 0.01 eV (0.9%), and more held layers by 0.04 eV (2.9%), where the percentages are of those energies' mean size.", "method": "Plane-wave PAW DFT in our DFT code. rev-vdW-DF2 made the structures and vibrations, from starts that learned potentials proposed, and r²SCAN+rVV10, optB88-vdW and RPBE are single points on those structures. optB88-vdW is close kin to rev-vdW-DF2, so their agreement shows little, and RPBE has no dispersion, so it binds large fragments too weakly. A star marks what is adsorbed. Each fragment is alone in its cell on a clean face, where a film that grows is crowded and rough. Energies are electronic, with no zero-point energy unless they say so. The slab is Al96Ni48, with its lowest 80 atoms held, in a cell of 1.93 nm² by 27.5 Å, with a dipole correction. Its k-mesh is 2×2 shifted for structures and 3×3 for energies, which are extrapolated from a Gaussian smearing of 0.2 eV. Each energy had a search for lower electronic states. rev-vdW-DF2's also tested for a magnet, and the other methods have spin only where it found one. Wavenumbers are with the slab held still, so by the reduced mass the stretch of a bond to one of its atoms is too low, by up to about half where that atom is much the lighter. Reactants and products are each at their lowest found, and apart, from runs that aren't among those timed here. Free molecules and solids were relaxed in rev-vdW-DF2 too, in cells and meshes of their own, and each method has one cutoff for them and the slab. Atoms count as bonded within 1.22 times the sum of their covalent radii plus 0.1 Å, and hollows of different stacking aren't told apart.", "search": "The learned potential PET-MAD began 32 scans, and refined the lowest, which it also tried at 24 other places. Another learned potential climbed from 32 copies of the lowest tops. A second search began from a low pose of Al(iPr-amd)(CH3)2* that DFT had relaxed. DFT tried 3 of the lowest paths, and a lower one may exist. Moves between sites and conformers are taken to be faster than the step. One calculator jumped between all these structures, which is the likely cause of any warning on its trajectory's energy.", "known_errors": ["Against 15 barriers of small molecules on Ru, Rh, Ir and NiAl, derived from measurements (three are those of functionals that match molecular beams, one of them RPBE), the mean absolute error was 0.41 eV (46% of the mean size) in rev-vdW-DF2, 0.50 (55%) in r²SCAN+rVV10, 0.35 (39%) in optB88-vdW and 0.16 (18%) in RPBE. On average rev-vdW-DF2 put the 7 from the gas 0.56 eV (77%) too low, the 5 splittings on the surface 0.29 eV (31%) too low and the 3 recombinations 0.28 eV (22%) too high. In rev-vdW-DF2, 29 differences between them of over 0.2 eV (0.87 on average) were 58% off, and 86% had the right sign. So rev-vdW-DF2 missed our pass mark (0.2 eV and 25%, with differences under 50% off and 85% right in sign). RPBE met it. Trends between faces are barely tested. No measured case had a halogen, a precursor or a large ligand, or was on Mo or a silicide.", "In all 26 whole reactions that were checked against tabulated enthalpies (of metal halides, carbonyls and RuO₄), all four methods put the way from the gaseous precursor to the film too far uphill, by a mean 1.6 to 1.9 eV a molecule (47% to 57% of the mean size). Their spread doesn't show this error, and how it's shared among the steps is unknown.", "A random 162 steps were searched again on PET-MAD alone, about three times as hard and from another seed. In rev-vdW-DF2 its top was over 0.1 eV lower (about 14% of a typical barrier) in 24, and that much higher in 11. Only 10 of the lower ones were converged saddles that lead to the products, and those were at most 0.5 eV lower.", "As a test of the program alone, VASP made r²SCAN+rVV10 single points on the same structures for 1099 steps of smaller fragments without spin. Its barriers differed from our DFT code's by a mean 0.004 eV (0.6% of their mean size), and by at most 0.03."], "outcome": "The top is a saddle that was converged on DFT's forces, with a negative curvature along its mode. DFT relaxations from its two sides gave the structures before and after it. Those could stop at 0.05 eV/Å, so either may be a shelf and no true minimum. The saddle's mode hardly changes the reacting Al–N distance, so it's mainly another motion, such as a turn, a slide or an approach to the slab.", "top_above_the_reactants_eV": {"rev-vdW-DF2": 0.55, "r²SCAN+rVV10": 0.57, "optB88-vdW": 0.63, "RPBE": 0.23, "range": "0.40 eV, 81% of their mean size (0.08 eV without RPBE)"}, "top_above_the_free_molecule_eV": {"rev-vdW-DF2": -1.18, "r²SCAN+rVV10": -1.29, "optB88-vdW": -1.25, "RPBE": 0.82, "range": "2.11 eV, 186% of their mean size (0.11 eV without RPBE)", "signs": "differ, but only by RPBE's"}, "reaction_energy_eV": {"rev-vdW-DF2": -0.29, "r²SCAN+rVV10": -0.35, "optB88-vdW": -0.17, "RPBE": -1.02, "range": "0.85 eV, 186% of their mean size (0.18 eV without RPBE)", "signs": "agree"}, "rates": {"about": "By transition-state theory, at kT/h over the highest in free energy of the top and the two sides, with no tunnelling, diffusion or count of equivalent paths. Where two fragments meet, a constant is per site, and is to be multiplied by both coverages. The adsorbate's atoms vibrate harmonically on a rigid slab, with imaginary modes and those under 50 cm⁻¹ raised to that, which understates the entropy of what is loosely bound.", "°C": [200, 300, 400], "forward": {"rev-vdW-DF2_zero_point_change_to_the_top_eV": 0.02, "rev-vdW-DF2_prefactor_over_the_top_at_300_°C_per_s": "3.2e+13", "log10_rate_constant_per_s": {"rev-vdW-DF2": [7.4, 8.5, 9.3], "r²SCAN+rVV10": [7.1, 8.3, 9.1], "optB88-vdW": [6.5, 7.7, 8.6], "RPBE": [10.8, 11.3, 11.7], "range": [4.3, 3.6, 3.1], "range_without_RPBE": [0.9, 0.8, 0.7]}}, "backward": {"rev-vdW-DF2_zero_point_change_to_the_top_eV": 0.0, "rev-vdW-DF2_prefactor_over_the_top_at_300_°C_per_s": "1.3e+11", "log10_rate_constant_per_s": {"rev-vdW-DF2": [2.3, 3.8, 4.8], "r²SCAN+rVV10": [1.3, 3.0, 4.2], "optB88-vdW": [2.6, 4.0, 5.1], "RPBE": [-2.2, 0.1, 1.7], "range": [4.8, 3.9, 3.4], "range_without_RPBE": [1.3, 1.0, 0.9]}}, "from_the_gas": {"about": "Of an ideal gas that is trapped at every collision, and then either leaves or takes this step, on 15 sites a nm².", "collisions_per_site_and_s_at_10_Pa": [5700.0, 5200.0, 4800.0], "log10_chance_per_collision": {"rev-vdW-DF2": [0.0, 0.0, -0.2], "r²SCAN+rVV10": [0.0, 0.0, 0.0], "optB88-vdW": [0.0, 0.0, -0.1], "RPBE": [-17.6, -15.9, -14.7], "range": [17.6, 15.9, 14.7], "range_without_RPBE": [0.0, 0.0, 0.2]}}}, "in_rev-vdW-DF2": {"apart": {"Al(iPr-amd)(CH3)2*": "C to 1 Al; N to 1 Al (×2)", "Al(CH3)2*": "Al to 4 Al; C to 1 Al", "iPr-amd*": "N to 1 Al (×2)"}, "along_the_path": {"before": {"eV_against_the_top_on_the_structures_mesh": -0.06, "parting_Al1–N26_Å": 2.17, "bonded": "Al to 2 Al; N to 1 Al (×2)"}, "top": {"eV_against_the_top_on_the_structures_mesh": 0.0, "parting_Al1–N26_Å": 2.25, "bonded": "Al to 3 Al; C to 1 Al; N to 1 Al (×2)"}, "after": {"eV_against_the_top_on_the_structures_mesh": -0.46, "parting_Al1–N26_Å": 3.13, "bonded": "Al to 4 Al; C to 1 Al; N to 1 Al (×2)"}}, "at_the_top": {"bonds_to_the_slab_Å": {"Al1–Al(s)": [2.55, 2.87, 2.98], "C2–Al(s)": [2.44], "N15–Al(s)": [2.02], "N26–Al(s)": [2.08]}, "own_bonds_Å": {"Al1–C2": 2.1, "Al1–C6": 1.99, "C10–C14": 1.51, "C14–N15": 1.32, "N15–C16": 1.5, "C16–C18": 1.53, "C16–C22": 1.53, "Al1–N26": 2.25, "C14–N26": 1.4, "N26–C27": 1.52, "C27–C29": 1.54, "C27–C33": 1.53}, "bader_charge_e": "not given, as its basins were doubtful", "work_function_eV": {"clean": 3.88, "with_it": 3.17}, "largest_move_of_a_slab_atom_Å": 0.47, "wavenumbers_cm-1": "21 56 62 71 78 87 101 114 120 142 153 156 165 171 182 190 197 208 215 222 234 251 274 284 303 314 346 395 400 426 442 449 504 558 563 577 602 612 644 673 698 748 783 856 889 901 902 926 934 961 997 1011 1091 1106 1111 1118 1136 1150 1168 1219 1228 1289 1296 1339 1346 1352 1355 1356 1368 1372 1382 1395 1400 1406 1410 1419 1425 1429 1437 1442 1446 1450 1458 1470 1511 2795 2843 2844 2891 2909 2917 2922 2944 2944 2968 2971 2975 2988 3000 3002 3003 3008 3012 3019 3030 3032 3084 3123", "structure_Å": "Al1 0.00 0.00 2.23; C2 -0.72 1.96 2.50; H3 0.10 2.63 2.80; H4 -1.40 2.62 1.92; H5 -1.34 1.74 3.38; C6 -0.73 -0.94 3.82; H7 -0.49 -0.47 4.79; H8 -0.45 -2.00 3.88; H9 -1.82 -0.90 3.71; C10 2.38 -1.65 4.41; H11 1.97 -2.57 4.83; H12 1.80 -0.82 4.80; H13 3.42 -1.56 4.77; C14 2.35 -1.67 2.90; N15 2.43 -2.79 2.22; C16 2.46 -4.13 2.91; H17 2.61 -4.82 2.06; C18 3.67 -4.37 3.82; H19 3.56 -3.95 4.82; H20 4.58 -3.97 3.35; H21 3.80 -5.46 3.93; C22 1.11 -4.55 3.50; H23 1.14 -5.63 3.71; H24 0.84 -4.04 4.43; H25 0.30 -4.37 2.77; N26 2.20 -0.43 2.25; C27 2.99 0.72 2.85; H28 2.93 1.48 2.04; C29 2.45 1.42 4.10; H30 1.35 1.43 4.15; H31 2.82 0.98 5.04; H32 2.78 2.47 4.08; C33 4.48 0.40 3.02; H34 4.69 -0.12 3.97; H35 5.07 1.32 3.01; H36 4.85 -0.26 2.21; Al(s) -0.51 -1.00 -0.06; Al(s) -0.85 1.71 0.08; Al(s) 2.14 -0.29 0.17; Al(s) 2.76 -3.07 0.24"}}, "notes": ["Whatever has over nine atoms other than H is in a wider cell than the rest. Each energy is taken against its own cell's clean slab.", "In RPBE the reactant lies above the free molecule at this structure, so that method's rates here mean little.", "No barrier was sought between the gas and its adsorbed state."], "doubts": ["Some of these results are doubtful; see the notes after them."], "notes_on_the_results": {"doubts": ["On a rigid slab the saddle has no imaginary mode, so its lowest one is left out of the rates."]}, "run_times": ["a search for a fragment's poses with the learned potential PET-MAD (180 atoms): 1,516 s on 16 vCPUs (Intel Xeon).", "a search for a step's saddles with the learned potential PET-MAD, 2 runs (180 atoms): 3,920 to 13,857 s each on 16 vCPUs (Intel Xeon).", "rev-vdW-DF2 search for a saddle and its ends in our DFT code, with the learned potential PET-MAD choosing the steps, 3 runs (180 atoms): 1,408 to 3,162 s each on 16 vCPUs (AMD EPYC, Intel Xeon).", "rev-vdW-DF2 relaxation of a slab in our DFT code (144 atoms): 128 s on 16 vCPUs (Intel Xeon).", "rev-vdW-DF2 single point on a slab in our DFT code, with a search for lower electronic states, 2 runs (144 atoms): 99 to 707 s each on 16 vCPUs (AMD EPYC, Intel Xeon).", "r²SCAN+rVV10 single point on a slab in our DFT code, with a search for lower electronic states, 2 runs (144 to 180 atoms): 380 to 993 s each on 16 vCPUs (Intel Xeon).", "optB88-vdW single point on a slab in our DFT code, with a search for lower electronic states, 2 runs (144 to 180 atoms): 102 to 244 s each on 16 vCPUs (AMD EPYC, Intel Xeon).", "RPBE single point on a slab in our DFT code, with a search for lower electronic states, 2 runs (144 to 180 atoms): 76 to 347 s each on 16 vCPUs (AMD EPYC, Intel Xeon).", "searches for saddles and their ends with a learned potential, and not DFT (180 atoms): 25 s on one shared H100.", "a run of our DFT code that needed more memory (180 atoms): 888 s on 16 vCPUs (Intel Xeon).", "rev-vdW-DF2 single point on a slab in our DFT code, with a search for lower electronic states (180 atoms): 350 s on 32 vCPUs (AMD EPYC).", "rev-vdW-DF2 force constants of an adsorbate by finite differences in our DFT code, 6 runs (180 atoms): 1,173 to 2,987 s each on 16 vCPUs (AMD EPYC, Intel Xeon)."]}